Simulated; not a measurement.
{"formula": "CrGe", "space_group": "P2_13", "property": "surface energy and work function", "of": {"face": "(1 1 1)", "terminations": ["Cr, with 2 Ge at 0.69 Å beneath it as cut", "Ge, with 3 Cr at 0.92 Å beneath it as cut"]}, "method": {"name": "r²SCAN on a slab", "program": "dft", "known_error": "In our r²SCAN tests on four faces of Fe and Ni, work functions were 0.25 to 1.0 eV too low, and Fe's mean surface energy matched measurement; other magnets' are untested."}, "notes": ["The slab was started in the crystal's magnetic order, and no other was tried at the face.", "The surface stress is rough: in our test on one face of a metal, it went from 0.8 to 1.9 N/m with the mesh and the thickness.", "The moments are sizes, for each element's outermost atoms, however deep those lie. Each is within a sphere whose radius is about 0.4 of its atom's shortest bond, so a change in that bond at the face changes the value by that alone.", "The cut breaks 28.9 Cr–Ge (2.53 to 2.77 Å) and 14.5 Cr–Cr (2.96 to 3.04 Å) bonds per nm², for the two new faces together.", "The slab's two sides differ, so its energy and stress are their means, and any pair of numbers is in the order of the terminations.", "The slab is bare and stoichiometric. A learned potential (PET-OMat) chose its cut and starting positions, from which r²SCAN relaxed it, with its middle held. A reconstruction may have been missed, and no other thickness was tried.", "The remaining notes are on the crystal's structure and ground state.", "r²SCAN puts the magnetic metals Cr, Fe and Co too low in energy beside many of their compounds, so one that has been made can seem unstable, most of all where that element is among its competing phases.", "A non-collinear magnetic order, of which none was calculated, may be lower.", "r²SCAN can give a metal moments that are too large, or that the real one lacks, and can choose the wrong order.", "r²SCAN's large moments on Cr made several metals' volumes over 5% too large in our tests."], "caution": "The crystal's structure or ground state is in some doubt; see the notes after the results.", "values": {"mean_surface_energy_J_per_m2": 1.24, "work_function_eV": [4.13, 4.45], "mean_tensile_surface_stress_averaged_over_directions_N_per_m": 0.5, "outer_atoms_move_out_from_slab_middle_A": [{"Cr": -0.12}, {"Ge": 0.12}], "moment_within_spheres_of_topmost_atoms_μB": [{"Cr": 3.24}, {"Cr": {"least": 3.03, "greatest": 3.36}}], "their_moment_within_spheres_in_the_crystal_μB": [{"Cr": 2.66}, {"Cr": 2.66}]}, "structure": {"cell": {"a": 4.895}, "sites": [["Cr", "4a", 0.1128, 0.1128, 0.1128], ["Ge", "4a", 0.404, 0.404, 0.404]], "relaxed_in": "r²SCAN", "starting_structure": "a calculated one from the Materials Project", "slab": {"atoms": 32, "thickness_A": 11.3, "surface_cell": {"a": 6.91, "b": 6.93, "gamma": 60.1}}}, "ground_state": {"method": "r²SCAN", "program": "dft", "energy_above_hull_meV_per_atom": 69, "magnetic_order": "antiferromagnetic"}, "notes_on_the_results": {"notes": ["Another cut of this face gives 1.26 J/m², as the mean of its two sides.", "The remaining notes are on the crystal's structure and ground state.", "In its magnetic order, a distortion strains the crystal by up to 0.4% and shifts atoms by up to 0.07 Å, which is averaged out in the structure that is given."]}, "run_times": {"this_property": ["The learned potential PET-OMat, first guess at the structure, which DFT may not use (8 atoms): 10 s on 4 vCPUs (AMD EPYC).", "The learned potential PET-OMat, screening and relaxations of candidate slabs, 3 runs (at most 96 atoms): from 37 s (1 face) to 3.1 min (8 faces) on 16 vCPUs (AMD EPYC), summing to 5.1 min.", "r²SCAN relaxation in a fixed cell, 4 runs (spin-polarised, cell with vacuum): from 9.0 min (24 atoms, 64 k-points, 5 steps) to 4.4 h (64 atoms, 24 k-points, 9 steps) on 16 vCPUs, summing to 5.2 h.", "r²SCAN single point, 7 runs (spin-polarised): from 2.5 min (8 atoms, 1,672 k-points) to 12 min (32 atoms, 64 k-points, cell with vacuum) on 16 vCPUs, summing to 42 min.", "r²SCAN single point (64 atoms, 40 k-points, spin-polarised, cell with vacuum): 23 min on 32 vCPUs (AMD EPYC).", "Together these used 108 vCPU-hours.", "These runs were for 4 cuts of its faces together."]}}